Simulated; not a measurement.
{"formula": "Ni4Nb2O9", "space_group": "Pbcn", "property": "surface energy and band edges", "of": {"face": "(0 0 1)", "termination": "half a plane of Ni, with O at 1.04 Å beneath it as cut"}, "method": {"name": "r²SCAN+U (U = 2.4 eV on Ni) on a slab, with HSE06 for the band edges that are marked so", "program": "dft", "known_error": "Magnets with a gap are untested, and on ten faces of other crystals ionisation energies were on average 0.8 eV too low in r²SCAN and 0.4 eV off in HSE06, and up to 1.7 and 1.1 too low. No slab in those tests had a U."}, "notes": ["The slab was started in the crystal's magnetic order, and no other was tried at the face.", "The band edges are the crystal's own, and leave out the face's states in the gap.", "The moments are sizes, for each element's outermost atoms, however deep those lie. Each is within a sphere whose radius is about 0.4 of its atom's shortest bond, so a change in that bond at the face changes the value by that alone.", "The cut leaves half of one plane on each side, and a face that ends in a whole plane can have very different values.", "The cut breaks 27.1 Ni–O (1.98 to 2.19 Å) bonds per nm², for the two new faces together.", "With a U, the d or f electrons at a face may have several states, and no other was sought.", "The slab is bare and stoichiometric. A learned potential (PET-OMat) chose its cut and starting positions, from which r²SCAN+U relaxed it, with its middle held. A reconstruction may have been missed.", "The remaining notes are on the crystal's structure and ground state.", "In our tests on oxides of divalent Mn or Ni, the gap in r²SCAN with a U was mostly too narrow, by up to 1.8 eV.", "r²SCAN+U can choose the wrong magnetic order, or give one to a crystal that really has none."], "values": {"surface_energy_J_per_m2": 1.52, "ionisation_energy_eV": 4.76, "electron_affinity_eV": 1.93, "ionisation_energy_hse06_eV": 5.34, "electron_affinity_hse06_eV": 1.43, "gap_at_face_eV": 2.12, "empty_surface_states_below_conduction_bottom_eV": 0.71, "tensile_surface_stress_averaged_over_directions_N_per_m": -1.8, "outer_atoms_move_out_from_slab_middle_A": {"Ni": -0.46}, "moment_within_spheres_of_topmost_atoms_μB": {"Ni": 1.55}, "their_moment_within_spheres_in_the_crystal_μB": {"Ni": 1.67}}, "structure": {"cell": {"a": 8.734, "b": 5.078, "c": 14.343}, "sites": [["Ni", "8d", 0.1638, -0.004, 0.187], ["Ni", "8d", 0.1649, 0.0067, 0.502], ["Nb", "8d", 0.0303, 0.5041, 0.8551], ["O", "4c", 0, 0.785, 0.25], ["O", "8d", 0.0048, 0.1652, 0.0856], ["O", "8d", 0.1491, 0.348, 0.2512], ["O", "8d", 0.1654, 0.3338, 0.5967], ["O", "8d", 0.1698, 0.3288, 0.9274]], "relaxed_in": "r²SCAN+U (U = 2.4 eV on Ni)", "starting_structure": "a measured one from the Crystallography Open Database", "slab": {"atoms": 120, "thickness_A": 28.7, "surface_cell": {"a": 5.08, "b": 8.73, "gamma": 90.0}}}, "ground_state": {"method": "r²SCAN+U", "program": "dft", "energy_above_hull_meV_per_atom": 12, "magnetic_order": "ferrimagnetic"}, "notes_on_the_results": {"notes": ["Another cut of this face gives 1.45 J/m².", "The remaining notes are on the crystal's structure and ground state.", "Its opposed Ni moments are equal, as in an antiferromagnet, and it counts as ferrimagnetic only because no symmetry relates their sites."]}, "run_times": {"this_property": ["The learned potential PET-OMat, first guess at the structure, which DFT may not use (60 atoms): 10 s on 4 vCPUs (Intel Xeon).", "The learned potential PET-OMat, screening and relaxations of candidate slabs, 5 runs: from 15 s (at most 96 atoms) to 22 min (at most 197 atoms, 12 faces) on 16 vCPUs, summing to 34 min.", "r²SCAN+U relaxation in a fixed cell, 2 runs (120 atoms, spin-polarised, cell with vacuum): 8 s (4 k-points, 5 steps) and 12 s (8 k-points, 6 steps) on one H100 GPU.", "r²SCAN+U relaxation in a fixed cell, 6 runs (spin-polarised, cell with vacuum): from 61 s (60 atoms, 8 k-points, 5 steps) to 17 min (180 atoms, 8 k-points, 4 steps) on 16 vCPUs (Intel Xeon), summing to 28 min.", "r²SCAN+U single point, 13 runs (spin-polarised): from 24 s (60 atoms, 6 k-points, cell with vacuum) to 13 min (180 atoms, 8 k-points, cell with vacuum) on 16 vCPUs, summing to 39 min.", "r²SCAN+U single point, 2 runs (60 atoms, spin-polarised): 93 s (32 k-points) and 1.8 min (24 k-points) on 4 vCPUs.", "r²SCAN+U single point with band energies, 5 runs (spin-polarised): from 31 s (60 atoms, 18 k-points, bands at 1 k-point) to 18 min (180 atoms, 8 k-points, bands at 22 k-points, cell with vacuum) on 16 vCPUs, summing to 40 min.", "HSE06 single point with band energies (60 atoms, 8 k-points, bands at 1 k-point, spin-polarised): 1.8 min on 32 vCPUs (AMD EPYC).", "HSE06 single point, 4 runs (spin-polarised, cell with vacuum): from 5.0 min (60 atoms, 6 k-points) to 18 min (120 atoms, 3 k-points) on 16 vCPUs, summing to 38 min.", "Together these used 49 vCPU-hours and 20 s of an H100.", "These runs were for 4 cuts of its faces together."]}}